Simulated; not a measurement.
{"formula": "BaIrO3", "space_group": "C2/c", "property": "magnetic ground state among collinear orders", "method": {"name": "r²SCAN", "program": "The DFT code, and the DFT code for spin–orbit coupling, in r²SCAN's locally collinear form", "known_error": "On oxides and halides that come out as metals without a U in our tests, it told rightly whether a magnet has a net moment or is an antiferromagnet in 25 of 44, and gave moments to 32 of 38 that have no magnetic order. Its competing phases and elements may have used any of our builds. Put on one zero, their energies agreed within 0.13 meV per atom in nine of ten, but about one magnetic run in fifty ended in another state."}, "notes": ["The moments are spins alone, and a site's is that within a sphere whose radius is about 0.4 of its atom's shortest bond. That holds only a third to three quarters of a 4d or 5d ion's spin.", "A label such as Ir1 counts that element's sites, in the structure's order.", "The values with spin–orbit coupling rest on a further run, with no atom moved and the spins started along c. All the others leave it out.", "The measured crystal that matches it was made under high pressure, and may be only metastable at normal pressure.", "A real form can lie above another if it is made at high pressure or temperature. DFT can also misrank two forms, as r²SCAN puts rutile above anatase, and hcp Co above bcc.", "Without a U, r²SCAN can turn an insulating oxide or halide with moments into a metal.", "The magnetic orders were compared without spin–orbit coupling, which is strong on Ir, and can change which is lowest.", "r²SCAN can give a metal moments that are too large, or that the real one lacks, and can choose the wrong order."], "caution": "Some of these results are doubtful; see the notes after them.", "values": {"magnetic_order": "ferromagnetic", "kind_of_order_is_decided_in_this_method": true, "net_moment_μB_per_formula_unit": 0.98, "magnetisation_T": 0.17, "site_moments_μB": {"Ir1": 0.64, "Ir2": 0.37, "O1": 0.05, "O2": 0.14, "O3": 0.12, "O4": 0.15, "O5": 0.05}, "spin_polarisation_at_fermi_level_percent": -76, "with_spin_orbit": {"sizes_of_spin_moments_μB": {"Ir": {"from": 0.17, "to": 0.4}, "O": {"from": 0.02, "to": 0.09}}, "net_spin_moment_μB_per_formula_unit": 0.51}, "without_it_on_the_same_k_points": {"sizes_of_spin_moments_μB": {"Ir": {"from": 0.38, "to": 0.65}, "O": {"from": 0.05, "to": 0.15}}, "net_spin_moment_μB_per_formula_unit": 0.99}, "list_of_orders": [{"order": "parallel spins", "energy_meV_per_magnetic_atom": 0}, {"order": "spins opposed in all of the Ir2–Ir2 pairs at 2.76 Å, none of the Ir1–Ir2 pairs at 3.98 Å, none at 4.00 Å and none of the Ir1–Ir1 pairs at 5.73 Å (0.2 to 0.6 μB on Ir)", "energy_meV_per_magnetic_atom": 9.1}, {"order": "spins opposed in none of the Ir2–Ir2 pairs at 2.76 Å, none of the Ir1–Ir2 pairs at 3.98 Å, half at 4.00 Å and all of the Ir1–Ir1 pairs at 5.73 Å (0.2 to 0.6 μB on Ir)", "energy_meV_per_magnetic_atom": 9.9}]}, "measured": ["Measured on BaIrO3 (9R, C2/m): saturation moment per atom 0.006 μB (single crystal, weak ferromagnetism, approximate, below Tc).", "Measured on BaIrO3 (9-layer polytype, C2/m): saturation moment per atom 0.006 μB (5 K, magnetisation)."], "structure": {"cell": {"a": 5.76, "b": 9.903, "c": 14.415, "beta": 91.91}, "sites": [["Ba", "4e", 0, 0.0039, 0.25], ["Ba", "8f", 0.0099, 0.3335, 0.5937], ["Ir", "4a", 0, 0, 0], ["Ir", "8f", 0.0102, 0.335, 0.1546], ["O", "4e", 0, 0.4858, 0.25], ["O", "8f", 0.0465, 0.1551, 0.0872], ["O", "8f", 0.2021, 0.0888, 0.9076], ["O", "8f", 0.2197, 0.4098, 0.4428], ["O", "8f", 0.2765, 0.2367, 0.7425]], "relaxed_in": "r²SCAN", "starting_structure": "a measured one from the Crystallography Open Database"}, "ground_state": {"method": "r²SCAN", "program": "The DFT code, and the DFT code for spin–orbit coupling, in r²SCAN's locally collinear form", "energy_above_hull_meV_per_atom": 36}, "notes_on_the_results": {"notes": ["By their coarse meshes of k-points, the list's energies can be several meV off.", "The polarisation is averaged over about 0.1 eV, and is negative since it favours the minority spin.", "The crystal lies 36 meV per atom above another structure of this formula, one from our own calculations in space group Pnma.", "The pairs that O bridges at over 140° are Ir–O–Ir at 3.98 Å (161°) and 4.00 Å (161 to 163°).", "This is the lowest state found from 17 collinear starts. The list's distances and energies, per Ir, are from rougher runs with fewer k-points, on the structure relaxed from parallel spins. With the two compared states relaxed and with the full k-points, the best other state (spins opposed in all of the Ir2–Ir2 pairs at 2.76 Å, none of Ir1–Ir2 at 3.98 Å, half at 4.00 Å and all of Ir1–Ir1 at 5.73 Å) lies 7.0 meV per Ir higher. The list leaves out further states, from +10.9 up.", "The best other state has relaxed into a structure that differs from the ground state's by a strain of up to 0.5% and shifts of up to 0.12 Å. A start with parallel spins that is relaxed from there reaches no clearly lower form.", "The majority spin has a gap of 1.33 eV, with the Fermi level within 0.05 eV of its lower edge.", "The run with the coupling was started afresh, and also from larger moments. The starts ended within 0.1 meV per atom of each other, and the first is given. With the coupling, single spins ended up to 63° from their starting order and axis, so its changes include that.", "With spin–orbit coupling, Ir's spin density can point many ways within each atom, and r²SCAN has no unique form for that. The run with it takes the locally collinear form, which follows the spin's direction at each point. The gap and Ir's spin can depend strongly on that choice, and on the code. The projected form, which is the DFT code's default and takes only the spin along one axis, tends to give narrower gaps, and the multicollinear form wider ones. None is known to be the most accurate.", "The integral of the spin density's size, whatever its direction, is 0.56 μB per formula unit with the coupling and 1.02 without it."]}}